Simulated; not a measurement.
{"formula": "GdWO4Br", "space_group": "P-1", "property": "effective masses", "method": {"name": "r²SCAN without spin–orbit coupling or phonons, as the bare bands' conductivity masses, averaged over each edge's carriers at 300 K", "program": "The DFT code and BoltzTraP2 26.3.1", "known_error": "We have no test on magnets or on bands as narrow as its electrons', whose masses depend strongly on the functional, and whose real carriers often hop as small polarons."}, "notes": ["A carrier's mass is the harmonic mean over directions.", "The distance to the next band is the least at one k-point, among the states within 0.1 eV of the edge.", "A density-of-states mass is that of one band with both spins which would hold as many carriers.", "Spin–orbit coupling on its heavy atoms can change the masses markedly.", "The moments are held in their order, which a real crystal may have lost at 300 K. Another order, even of nearly the same energy, can halve or double a heavy mass.", "Values are capped at 50 mₑ. A heavier mass is only rough, and the interpolation's noise can make it far too light.", "Coordinates of k are in the reciprocal axes of the conventional cell.", "The remaining notes are on the crystal's structure and ground state.", "The gap in r²SCAN is typically 20 to 30% too narrow, by our tests.", "r²SCAN can choose the wrong magnetic order, or give one to a crystal that really has none."], "caution": "The crystal's structure or ground state is in some doubt; see the notes after the results.", "values": {"electron_mass_mₑ": 3.3, "electron_masses_by_direction_mₑ": {"at 14° from c": 2.1, "at 6° from a": 3.5, "at 7° from the normal to the ac plane": 5.7}, "electron_density_of_states_mass_mₑ": 2.0, "effective_density_of_conduction_states_at_300_K_per_cm3": 7.2e+19, "conduction_bottom_at": "zone-boundary point k = (0.5, 0, −0.5)", "distance_to_the_next_conduction_band_of_its_spin_eV": 0.04, "distance_to_the_conduction_bottom_of_the_other_spin_eV": 0.03, "hole_mass_mₑ": 1.2, "hole_masses_by_direction_mₑ": {"along a": 0.4, "at 4° from b": "over 50", "normal to the ab plane": "over 50"}, "hole_density_of_states_mass_mₑ": 4.2, "effective_density_of_valence_states_at_300_K_per_cm3": 2.1e+20, "valence_top_at": "zone-boundary point k = (0, 0.5, −0.5)", "distance_to_the_next_valence_band_of_its_spin_eV": 0.59, "distance_to_the_valence_top_of_the_other_spin_eV": 0.03}, "structure": {"cell": {"a": 6.968, "b": 7.311, "c": 11.032, "alpha": 104.19, "beta": 107.91, "gamma": 93.75}, "sites": [["Gd", "2i", 0.1185, 0.3432, 0.2332], ["Gd", "2i", 0.1573, 0.1157, 0.7318], ["W", "2i", 0.2274, 0.8147, 0.133], ["W", "2i", 0.2694, 0.5904, 0.6261], ["O", "2i", 0.099, 0.013, 0.1803], ["O", "2i", 0.1316, 0.6425, 0.1985], ["O", "2i", 0.1577, 0.7871, 0.7007], ["O", "2i", 0.1606, 0.7323, 0.9592], ["O", "2i", 0.164, 0.5065, 0.4503], ["O", "2i", 0.2231, 0.4081, 0.6981], ["O", "2i", 0.4654, 0.3488, 0.332], ["O", "2i", 0.5054, 0.1241, 0.7944], ["Br", "2i", 0.2395, 0.0004, 0.4799], ["Br", "2i", 0.313, 0.2841, 0.0201]], "relaxed_in": "r²SCAN", "starting_structure": "a calculated one from the Materials Project"}, "ground_state": {"method": "r²SCAN", "program": "dft", "energy_above_hull_meV_per_atom": 0, "magnetic_order": "ferrimagnetic", "kind_of_order_is_decided_in_this_method": false}, "notes_on_the_results": {"notes": ["Holes, whose edge lies at the zone-boundary point k = (0, 0.5, −0.5): 0.40 mₑ along a, 540 at 4° from b and 2200 normal to the ab plane, with a harmonic mean of 1.19. Their density-of-states mass, that of one band with both spins which would hold as many carriers as all their valleys do, is 4.17 mₑ. At the edge's own wavevector, the next band of its spin lies 0.77 eV lower. Among the states within 0.1 eV of the edge, that vertical distance falls to about 0.59 eV. The other spin's edge lies about 0.03 eV lower.", "The remaining notes are on the crystal's structure and ground state.", "The magnetic order is undecided, since the lowest states are too close to rank with confidence. Its opposed Gd moments are equal, as in an antiferromagnet, and it counts as ferrimagnetic only because no symmetry relates their sites."]}, "run_times": {"this_property": ["r²SCAN single point with band energies, 7 runs (28 atoms, 84 k-points, spin-polarised): from 73 s (bands at 61 k-points) to 2.2 min (bands at 160 k-points) on 16 vCPUs (AMD EPYC), summing to 12 min.", "BoltzTraP2, band interpolation and Boltzmann transport (28 atoms, 27 bands, 578 irreducible k-points): 12 s on 4 vCPUs (Intel Xeon).", "Together these used 3.3 vCPU-hours."]}}